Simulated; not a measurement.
{"formula": "La5V2O12", "space_group": "C2", "property": "surface energy and band edges", "of": {"face": "(1 0 0)", "termination": "2 La, with 4 O at 0.45 Å beneath it as cut"}, "method": {"name": "r²SCAN+U (U = 1 eV on V) on a slab, with HSE06 for the band edges that are marked so", "program": "dft", "known_error": "Magnets with a gap are untested, and on ten faces of other crystals ionisation energies were on average 0.8 eV too low in r²SCAN and 0.4 eV off in HSE06, and up to 1.7 and 1.1 too low. No slab in those tests had a U."}, "notes": ["Those differ slightly, which adds to the error of any difference between the runs, and can by itself fail a check.", "The slab was started in the crystal's magnetic order, and no other was tried at the face.", "The band edges are the crystal's own, and leave out the face's states in the gap.", "The moments are sizes, for each element's outermost atoms, however deep those lie. Each is within a sphere whose radius is about 0.4 of its atom's shortest bond, so a change in that bond at the face changes the value by that alone.", "The cut breaks 16.9 La–O (2.43 to 2.49 Å) bonds per nm², for the two new faces together.", "In the slab's middle, the orbitals that have a U started from the crystal's own filling. Near its faces they went on from a thinner slab's, which had started from that too. The free atoms were slightly shaken. The outer ions' other fillings weren't searched, and one may lie lower.", "The slab is bare and stoichiometric. A learned potential (PET-OMat) chose its cut and starting positions, from which r²SCAN+U relaxed it, with its middle held. A reconstruction may have been missed.", "The remaining notes are on the crystal's structure and ground state.", "r²SCAN+U can choose the wrong magnetic order, or give one to a crystal that really has none.", "A U can give moments to a compound with one d electron that really has none, as it does the metal SrVO₃, and VO₂, whose ions really pair.", "With a U, an order of the d orbitals can distort a crystal far more than it really does."], "caution": "Some of these results are doubtful; see the notes after them.", "values": {"surface_energy_J_per_m2": 1.18, "ionisation_energy_eV": 2.6, "electron_affinity_eV": 1.13, "ionisation_energy_hse06_eV": 3.51, "electron_affinity_hse06_eV": 0.63, "gap_at_face_eV": 1.33, "empty_surface_states_below_conduction_bottom_eV": 0.13, "tensile_surface_stress_averaged_over_directions_N_per_m": 0.4, "outer_atoms_move_out_from_slab_middle_A": {"La": -0.22}, "moment_within_spheres_of_topmost_atoms_μB": {"V": {"least": 0.03, "greatest": 0.73}}, "their_moment_within_spheres_in_the_crystal_μB": {"V": {"least": 0.03, "greatest": 0.75}}}, "structure": {"cell": {"a": 12.691, "b": 6.089, "c": 7.765, "beta": 107.44}, "sites": [["La", "2a", 0, 0, 0], ["La", "4c", 0.1879, 0.4975, 0.8554], ["La", "4c", 0.1917, 0.4996, 0.3353], ["V", "2b", 0, 0.2006, 0.5], ["V", "2b", 0, 0.7275, 0.5], ["O", "4c", 0.0015, 0.0182, 0.672], ["O", "4c", 0.0013, 0.5022, 0.3333], ["O", "4c", 0.1501, 0.2599, 0.5727], ["O", "4c", 0.1507, 0.7477, 0.5731], ["O", "4c", 0.1552, 0.7503, 0.0808], ["O", "4c", 0.1556, 0.2483, 0.0815]], "relaxed_in": "r²SCAN+U (U = 1 eV on V)", "starting_structure": "a calculated one from the Alexandria database", "slab": {"atoms": 57, "thickness_A": 18.2, "surface_cell": {"a": 6.09, "b": 7.77, "gamma": 90.0}}}, "ground_state": {"method": "r²SCAN+U", "program": "dft", "energy_above_hull_meV_per_atom": 26, "magnetic_order": "ferromagnetic", "kind_of_order_is_decided_in_this_method": false}, "notes_on_the_results": {"notes": ["The lowest of the face's empty states lies only 1.26 eV under the vacuum level, and so may reach well outside the face.", "In HSE06 the crystal and the slab may have their open shells in different states, so its band edges are less sure.", "The remaining notes are on the crystal's structure and ground state.", "The crystal's relaxation began in space group C2/m with 19 atoms in the primitive cell, and didn't keep that symmetry.", "The magnetic order is undecided, since the lowest states are too close to rank with confidence.", "The gap depends on the order: in r²SCAN+U and on the same k-points, another state, with opposed spins and no net moment, has a gap that is 0.05 eV wider."]}, "run_times": {"this_property": ["The learned potential PET-OMat, first guess at the structure, which DFT may not use (19 atoms): 8 s on 4 vCPUs (AMD EPYC).", "The learned potential PET-OMat, screening and relaxations of candidate slabs, 6 runs (at most 96 atoms): from 69 s (1 face) to 5.7 min (14 faces) on 16 vCPUs, summing to 16 min.", "r²SCAN+U single point, with its SCF unconverged (114 atoms, 6 k-points, spin-polarised, cell with vacuum): 19 min on 32 vCPUs (AMD EPYC).", "r²SCAN+U single point, 2 runs (spin-polarised, cell with vacuum): 59 min (57 atoms, 72 k-points) and 2.7 h (114 atoms, 6 k-points) on 32 vCPUs.", "r²SCAN+U single point (57 atoms, 12 k-points, spin-polarised, cell with vacuum): 9.2 min on 16 vCPUs (AMD EPYC).", "r²SCAN+U single point, 4 runs (19 atoms, spin-polarised): from 40 s to 57 s (both of those: 48 k-points) on 4 vCPUs (AMD EPYC), summing to 3.4 min.", "r²SCAN+U single point, 3 runs (spin-polarised, cell with vacuum): from 8.4 min (57 atoms, 56 k-points) to 53 min (114 atoms, 40 k-points) on 32 vCPUs, summing to 1.9 h.", "r²SCAN+U single point, 13 runs (spin-polarised): from 13 s (38 atoms, 4 k-points, cell with vacuum) to 9.7 min (95 atoms, 9 k-points, cell with vacuum) on 16 vCPUs (AMD EPYC), summing to 43 min.", "r²SCAN+U relaxation in a fixed cell, 3 runs (spin-polarised): from 37 s (19 atoms, 48 k-points, 7 steps) to 2.2 min (57 atoms, 9 k-points, cell with vacuum, 8 steps) on 16 vCPUs (AMD EPYC), summing to 4.4 min.", "r²SCAN+U single point with band energies (57 atoms, 12 k-points, bands at 20 k-points, spin-polarised, cell with vacuum): 3.8 min on 16 vCPUs (AMD EPYC).", "r²SCAN+U single point with band energies (19 atoms, 30 k-points, bands at 1 k-point, spin-polarised): 21 s on 4 vCPUs (AMD EPYC).", "HSE06 single point with band energies (19 atoms, 30 k-points, bands at 4 k-points, spin-polarised): 81 s on 16 vCPUs (AMD EPYC).", "HSE06 single point (38 atoms, 4 k-points, spin-polarised, cell with vacuum): 22 min on 16 vCPUs (AMD EPYC).", "Together these used 216 vCPU-hours.", "These runs were for 7 cuts of its faces together."]}}